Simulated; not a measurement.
{"formula": "CuWO4", "space_group": "P-1", "property": "relaxed structure and ground state", "method": {"name": "PBE+D3", "program": "dft", "in_general": "The crystal is relaxed with density functional theory in a plane-wave PAW code, using PBE+D3, with spin. That is PBE, a GGA functional, with the D3(BJ) correction for dispersion forces. DFT starts from a learned potential's guess (PET-MAD or PET-OMat) where that lies near the starting structure, and from the starting structure too where the guess goes far. A few collinear magnetic orders are tried wherever a moment survives, and the relaxation keeps the starting symmetry unless such an order lowers it. All this is at 0 K, for perfectly ordered crystals, without zero-point energy, spin–orbit coupling or a Hubbard U."}, "structure": {"cell": {"a": 4.734, "b": 4.899, "c": 5.939, "alpha": 87.56, "beta": 81.73, "gamma": 86.86}, "sites": [["Cu", "2i", 0.0048, 0.2504, 0.3431], ["W", "2i", 0.4801, 0.2541, 0.8289], ["O", "2i", 0.2329, 0.9054, 0.3806], ["O", "2i", 0.252, 0.4301, 0.6504], ["O", "2i", 0.2823, 0.9484, 0.9129], ["O", "2i", 0.2855, 0.4297, 0.12]], "relaxed_in": "PBE+D3", "starting_structure": "a measured one from the Crystallography Open Database", "before_relaxation": {"space_group": "P-1", "cell": {"a": 4.71, "b": 4.885, "c": 5.845, "alpha": 88.35, "beta": 82.8, "gamma": 87.49}, "sites": [["Cu", "2i", 0.0065, 0.2445, 0.3392], ["W", "2i", 0.4775, 0.2553, 0.8271], ["O", "2i", 0.2365, 0.9015, 0.3802], ["O", "2i", 0.2527, 0.4255, 0.6433], ["O", "2i", 0.2825, 0.9465, 0.909], ["O", "2i", 0.2845, 0.4271, 0.1222]]}}, "values": {"volume_Å3_per_atom": 11.33, "density_g_per_cm3": 7.6, "formation_energy_eV_per_atom": -1.569, "band_gap_eV": 0.51, "least_direct_gap_eV": 0.7, "magnetic_order": "antiferromagnetic", "net_spin_moment_μB_per_formula_unit": 0.0, "largest_atomic_spin_moment_μB": 0.57}, "measured": ["Measured at an unlisted temperature: a = 4.710 Å, b = 4.885 Å, c = 5.845 Å, α = 88.35°, β = 82.80° and γ = 87.49° (Schofield et al., Acta Crystallographica B, 1997; COD 2101692). The relaxed volume is 2.1% larger. In the measured cell, the relaxed fractional coordinates put every atom within 0.05 Å of its measured place."], "notes_on_the_results": {"notes": ["Relaxed CuWO₄: space group P-1, 12 atoms in the primitive cell, 11.33 Å³ per atom, 7.60 g/cm³", "Neighbours: Cu has 6 O (4 at 1.93 to 2.00 and 2 at 2.44 to 2.52 Å) [CuO₆ octahedron, uneven bonds, angles 80 to 100°]. W has 6 O at 1.78 to 2.20 Å [WO₆ octahedron, uneven bonds, angles 73 to 103°]. O1 has 1 W at 1.87 Å and 2 Cu at 1.98 and 2.00 Å. O2 has 1 W at 1.78 Å and 2 Cu at 1.93 and 2.52 Å. O3 has 2 W at 1.82 and 2.20 Å (103° apart) and 1 Cu at 2.44 Å. O4 has 1 Cu at 1.95 Å and 2 W at 2.01 and 2.04 Å. The shortest Cu–Cu distance is 3.02 Å, W–W 3.16 Å and Cu–W 3.45 Å.", "Formation energy: −1.569 eV per atom, from fcc Cu (space group Fm-3m), bcc W (space group Im-3m) and O₂ molecules.", "Magnetism: antiferromagnetic, with no net moment. Spins are opposed in all of the Cu–Cu pairs at 3.02 Å and in all at 3.13 Å. The spins form alternating (010) layers, 2.4 Å apart. The moments within atomic spheres, whose radii are about 0.4 of each atom's shortest bond and so grow with it, are Cu ±0.57, O2 ±0.05, O4 ±0.05 μB.", "This is the lowest state found from 13 collinear starts. On the structure relaxed from parallel spins, rougher runs with fewer k-points give the states these energies in meV per Cu, by the share of Cu–Cu pairs that are opposed: this order (all at 2.98 Å, all at 3.13 Å, all at 4.69 Å and none at 4.73 Å), −29; none at 2.98 Å, all at 3.13 Å, all at 4.69 Å and none at 4.73 Å, −27; all at 2.98 Å, all at 3.13 Å, none at 4.69 Å and all at 4.73 Å, −19.3; none at 2.98 Å, all at 3.13 Å, none at 4.69 Å and all at 4.73 Å, −17.4; parallel, 0. With each relaxed and with the full k-points, this state lies 31 meV per Cu below parallel spins. The list leaves out further states, from −16.3 up. In the list, the state at 0 is a metal.", "Band gap (PBE+D3): 0.51 eV, indirect, from a point near k = (−0.1, 0.46, 0.36) to a point near k = (0.19, 0.11, 0.17). The least direct gap is 0.70 eV, at Γ. Here k is in the reciprocal axes of the conventional cell."]}, "run_times": {"this_calculation": ["PBE+D3 single point, 9 runs (12 atoms): from 8 s (140 k-points, light settings) to 21 s (140 k-points, spin-polarised, light settings) on 4 vCPUs, summing to 2.1 min.", "PBE+D3 single point, 10 runs (spin-polarised): from 7 s (24 atoms, 72 k-points, light settings) to 21 s (12 atoms, 288 k-points) on 16 vCPUs, summing to 1.9 min.", "PBE+D3 relaxation, 2 runs (12 atoms, spin-polarised): 18 s (300 k-points, 7 steps) and 19 s (140 k-points, 6 steps) on 16 vCPUs.", "PBE+D3 single point with band energies, 3 runs (12 atoms, 288 k-points, spin-polarised): from 19 s (bands at 39 k-points) to 49 s (bands at 468 k-points) on 16 vCPUs (Intel Xeon), summing to 1.8 min.", "s-dftd3, D3 dispersion energies at several volumes (12 atoms): 1 s on 4 vCPUs (AMD EPYC).", "Together these used 77 vCPU-minutes."]}}